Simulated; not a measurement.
{"formula": "ScP2Se6", "space_group": "R3", "property": "relaxed structure and formation energy", "method": {"name": "r²SCAN+rVV10", "program": "dft", "known_error": "On layered crystals in our tests, it missed measured formation enthalpies by 0.08 eV per atom and volumes by 1.9% on average. Its competing phases and elements may have used one too. Put on one zero, their energies agreed within 0.13 meV per atom in nine of ten, but about one magnetic run in fifty ended in another state."}, "notes": ["The hull is built from a list of measured and predicted phases of these elements, in the same method. Most of those were relaxed by a learned potential and then loosely by DFT, which in a few left the potential's cell as it was.", "In our tests the cohesive energies of 22 transition metals missed by 0.4 eV per atom on average, and a compound carries its elements' errors in proportion.", "The states at the Fermi level are averaged over about 0.1 eV.", "A label such as P1 counts that element's sites, in the structure's order.", "The formation energy is relative to hcp Sc (ferromagnetic in r²SCAN+rVV10, unlike the real metal; the moments lower that metal by about 40 meV per Sc atom), black P (measured enthalpies usually start from red P or else from white P, which lies higher) and trigonal Se.", "Our list of phases has no other structure of this formula, so none was compared."], "caution": "Some of these results are doubtful; see the notes after them.", "values": {"formation_energy_eV_per_atom": -0.549, "energy_above_hull_meV_per_atom": 45, "cohesive_energy_eV_per_atom": 3.61, "band_gap_eV": 0.0, "states_at_fermi_level_per_eV_per_atom": 0.64, "unenhanced_sommerfeld_coefficient_mJ_per_K2_per_mol_of_atoms": 1.51, "density_g_per_cm3": 4.14, "volume_Å3_per_atom": 25.88, "magnetic_order": "ferromagnetic", "kind_of_order_is_decided_in_this_method": false, "net_moment_μB_per_formula_unit": 0.99, "dimensions_of_bonding": 2, "is_polar": true, "nearest_neighbours_Å": {"P–Se": 2.19, "Sc–Se": 2.7}, "neighbours": {"Sc": "6 Se (3 at 2.70 and 3 at 2.71 Å) [ScSe₆ octahedron, angles 83 to 98°]", "P1": "3 Se at 2.19 Å and 1 P at 2.25 Å", "P2": "3 Se at 2.19 Å and 1 P at 2.25 Å", "Se1": "1 P at 2.19 Å and 1 Sc at 2.71 Å (P–Se–Sc 102°)", "Se2": "1 P at 2.19 Å and 1 Sc at 2.70 Å (P–Se–Sc 103°)"}, "lowest_mixture_of_other_formulas": [{"formula": "ScPSe4", "space_group": "P-1", "share_of_atoms": 0.667, "formation_energy_eV_per_atom": -0.862, "structure_is_by_analogy": true}, {"formula": "P2Se3", "space_group": "P2_1/c", "share_of_atoms": 0.208, "formation_energy_eV_per_atom": -0.069, "structure_is_by_analogy": true}, {"formula": "P2Se7", "space_group": "P-1", "share_of_atoms": 0.125, "formation_energy_eV_per_atom": -0.041, "structure_is_by_analogy": true}], "energy_above_that_mixture_meV_per_atom": 45}, "structure": {"cell": {"a": 6.343, "c": 20.06}, "sites": [["Sc", "3a", 0, 0, 0], ["P", "3a", 0, 0, 0.2769], ["P", "3a", 0, 0, 0.3892], ["Se", "9b", 0.0017, 0.3409, 0.7531], ["Se", "9b", 0.0037, 0.6583, 0.58]], "relaxed_in": "r²SCAN+rVV10", "before_relaxation": {"source": "a calculated one from the Alexandria database", "space_group": "R3", "cell": {"a": 6.476, "c": 22.148}, "sites": [["Sc", "3a", 0, 0, 0], ["P", "3a", 0, 0, 0.2818], ["P", "3a", 0, 0, 0.3846], ["Se", "9b", 0.0062, 0.3611, 0.7471], ["Se", "9b", 0.0068, 0.6444, 0.5861]]}}, "notes_on_the_results": {"notes": ["DFT reaches this structure both by itself and after a learned potential has taken the relaxation's first steps. No distortion of lower symmetry was looked for, except any that an order of spins or orbitals brings, so the crystal may be unstable against one.", "Through its 6 Se, Sc shares corners with 6 P. Through its 3 Se, each P shares corners with 3 Sc.", "The strongest bonds, judged by their lengths, form layers, and the shortest contact between those is Se–Se at 3.82 Å.", "The magnetic order is undecided, since the lowest states are too close to rank with confidence. DFT often gives a metal weak moments that the real one lacks, so this one's may not be real."]}, "run_times": {"relaxation_and_ground_state": ["The learned potential PET-MAD, first guess at the structure, which DFT may not use (9 atoms): 13 s on 4 vCPUs (AMD EPYC).", "r²SCAN+rVV10 single point, 3 runs (9 atoms): from 15 s (196 k-points, light settings) to 19 s (50 k-points, spin-polarised) on 4 vCPUs (AMD EPYC), summing to 52 s.", "r²SCAN+rVV10 single point, 8 runs (spin-polarised, light settings): from 10 s to 34 s (both of those: 9 atoms, 196 k-points) on 16 vCPUs (AMD EPYC), summing to 2.7 min.", "r²SCAN+rVV10 relaxation, 6 runs (9 atoms): from 7 s (81 k-points, spin-polarised, 2 steps) to 32 s (196 k-points, spin-polarised, 7 steps) on 16 vCPUs (AMD EPYC), summing to 1.8 min.", "r²SCAN+rVV10 single point with band energies, 3 runs (9 atoms, 432 k-points, spin-polarised): from 24 s (bands at 19 k-points) to 42 s (bands at 174 k-points) on 16 vCPUs (AMD EPYC), summing to 92 s.", "Together these used 1.7 vCPU-hours."]}}